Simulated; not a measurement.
{"formula": "Mn2Co3Zn3", "space_group": "Pmmm", "property": "optical response and colour of a metal", "method": {"name": "r²SCAN", "program": "dft", "known_error": "In our tests on 21 metals, its reflectance near 633 nm missed the measured one by 4 percentage points in the median, but by 19 to 28 in copper, TiN and AuAl₂, and in an earlier test by 38 in VN."}, "notes": ["The spectrum is that of independent particles, without local fields or spin–orbit coupling. The free electrons' damping isn't calculated, but taken as 0.1 eV. The transitions between bands are smeared by 0.1 eV, and their lifetimes, which would smooth peaks and dips, are left out.", "A reflectance is a flat surface's at normal incidence, and the colour is that of its mirror reflection in daylight. They and ε are means over polarisations. The film is free-standing and has that mean ε, and the sunlight is AM1.5G. The sphere is far smaller than the wavelength, and a value for a range is a mean over photon energy.", "These are the figures of the magnetic order that is given, and can change much with that order. The plasma energy and colour can be far off if the moments are false.", "The lowest plasmon is taken as the first energy at which ε₁ rises through zero with an ε₂ under 2, or under 5 if that zero is sharp. The strongest peak of energy loss can lie far higher. Over 8 eV ε₁ often grazes zero, so the plasmon can be many eV wide, and another zero could have counted. Its energy hasn't been tested against measurement.", "The remaining notes are on the crystal's structure and ground state.", "r²SCAN puts the magnetic metals Cr, Fe and Co too low in energy beside many of their compounds, so one that has been made can seem unstable, most of all where that element is among its competing phases.", "r²SCAN can give a metal moments that are too large, or that the real one lacks, and can choose the wrong order."], "values": {"unscreened_plasma_energy_of_free_electrons_eV": 4.91, "least_unscreened_plasma_energy_over_polarisations_eV": 4.33, "polarisation_of_plasmon_and_onset": "along b", "lowest_plasmon_eV": 14.42, "interband_onset_eV": null, "reflectance_percent": {"450 nm": 53, "550 nm": 57, "633 nm": 60, "650 nm": 61}, "permittivity_at_633_nm": {"ε1": -5.2, "ε2": 22}, "interband_ε2": {"0.5 eV": 52, "0.75 eV": 33, "1 eV": 30, "1.25 eV": 27, "1.5 eV": 28, "2 eV": 21, "3 eV": 13, "5 eV": 6.3}, "plasmonic_quality_−ε1/ε2_at_633_nm": 0.24, "colour_CIELAB": {"L*": 80, "a*": 2, "b*": 4, "C*": 4}, "sunlight_absorbed_by_an_opaque_piece_percent": 38, "daylight_through_a_10_nm_film_percent": 24, "width_of_hyperbolic_range_eV": 0.0, "absorption_of_a_small_sphere_in_water_um2_per_um3": {"400 to 700 nm": 16, "700 to 1350 nm": 4.8}, "mean_interband_ε2_from_800_to_2500_nm": 32}, "structure": {"cell": {"a": 3.464, "b": 3.779, "c": 7.59}, "sites": [["Mn", "2q", 0, 0, 0.2455], ["Co", "1b", 0.5, 0, 0], ["Co", "1d", 0.5, 0, 0.5], ["Co", "1e", 0, 0.5, 0], ["Zn", "1g", 0, 0.5, 0.5], ["Zn", "2t", 0.5, 0.5, 0.2446]], "relaxed_in": "r²SCAN", "starting_structure": "a calculated one from the Alexandria database"}, "ground_state": {"method": "r²SCAN", "program": "dft", "energy_above_hull_meV_per_atom": 35, "magnetic_order": "ferromagnetic"}, "notes_on_the_results": {"notes": ["The free electrons' plasma energy is 4.91 eV (4.6 along a, 5.7 along b and 4.3 along c). The plasmon is given for light polarised along b, where the crystal conducts best. With the transitions between bands, the lowest plasmon lies at 14.42 eV, where that polarisation's ε₁ rises through zero and ε₂, with the free electrons' part, is 1.3.", "For light polarised along b, the ε₂ of the transitions between bands is already over 1 at 0.3 eV, the lowest energy that is looked at, so no onset is given. A clear window, in which it stays under 1 just above the plasmon, is looked for only where the plasmon lies under 5 eV.", "At 633 nm, depending on the polarisation, it reflects 58% along a, 62% along b and 61% along c, a contrast of 4 points.", "The absorption of a small sphere of it in water has no strong, clear peak between 0.5 and 5 eV, but rises to 80 μm² per μm³ by 5 eV. The sphere's plasmon needs ε₁ near −3.5 and a small ε₂.", "From 0.91 eV to 1.66 eV, ε₁ is negative for one polarisation and positive for another, and that is the widest of several such stretches. But to count as hyperbolic it has to be larger in size than ε₂ in both, and no such range is 0.05 eV wide. Within that stretch it comes nearest at 1.15 eV, where ε is 5.7 + 33i along a, −17 + 26i along b and −7.1 + 29i along c."]}, "run_times": {"this_property": ["r²SCAN single point with independent-particle optics (8 atoms, 880 k-points, 440-point k-mesh for the optics, 126 bands, k·p interpolation between the k-points, spin-polarised): 76 s on 16 vCPUs (AMD EPYC)."]}}